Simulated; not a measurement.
{"formula": "Sr2ZnMoO6", "space_group": "I4/m", "property": "band gap", "method": {"name": "HSE06, without phonons or spin–orbit coupling, but for the values that name the coupling", "program": "dft", "known_error": "In our tests on 25 oxides of early transition metals to which it gave 2 to 4 eV, HSE06 missed the measured gap, mostly an edge of absorption, by 0.4 eV on average, and was usually too wide."}, "notes": ["Coordinates of k are in the reciprocal axes of the conventional cell."], "structure": {"cell": {"a": 5.562, "c": 8.019}, "sites": [["Sr", "4d", 0, 0.5, 0.25], ["Zn", "2a", 0, 0, 0], ["Mo", "2b", 0, 0, 0.5], ["O", "4e", 0, 0, 0.2607], ["O", "8h", 0.2188, 0.3021, 0]], "relaxed_in": "r²SCAN", "starting_structure": "a measured one from the Crystallography Open Database"}, "values": {"band_gap_eV": 3.65, "gap_type": "indirect", "valence_top_at": "zone-boundary point k = (0.5, 0, 0.5)", "conduction_bottom_at": "zone-boundary point k = (0.5, 0.5, 0)", "least_direct_gap_eV": 3.79, "least_direct_gap_at": "zone-boundary point k = (0.5, 0.5, 0)", "band_gap_with_spin_orbit_eV": 3.64}, "measured": ["Measured: band gap 2.7 eV (powder, diffuse reflectance)."], "ground_state": {"method": "r²SCAN", "program": "dft", "energy_above_hull_meV_per_atom": 3, "band_gap_eV": 2.51, "magnetic_order": "none"}, "notes_on_the_results": {"notes": ["The gap with spin–orbit coupling is HSE06's, less the 0.01 eV that the coupling takes from the gap in r²SCAN on this structure."]}, "run_times": {"this_property": ["HSE06 single point with band energies (10 atoms, 4×4×4 k-mesh, bands at 4 k-points): 23 s on 16 vCPUs (AMD EPYC).", "r²SCAN+SOC single point with band energies (10 atoms, 4×4×4 k-mesh, with a search for the band edges): 31 s on 16 vCPUs (AMD EPYC).", "Together these used 14 vCPU-minutes.", "Of these, the runs added for a study of the band edges with spin–orbit coupling used 8.3 vCPU-minutes."]}}